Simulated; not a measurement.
{"formula": "C28H34", "space_group": "P-1", "property": "electric field gradients and quadrupole couplings", "method": {"name": "r²SCAN+rVV10", "program": "dft", "known_error": "In our tests on 74 crystals, 83 quadrupole couplings of various elements lay typically 10% from the measured ones, and within 25% four times in five, though small ones can be far off."}, "notes": ["The gradients are for atoms at rest. Vzz is the tensor's principal value of largest size. A coupling is the size of eQVzz/h, for the isotope's tabulated quadrupole moment Q (Stone, IAEA, INDC(NDS)-0833, 2021). A site's number counts its element's sites in the structure's order.", "Our tests had no ²H. Where water or a CH₃, NH₃ or NH₄ group turns, a measured coupling is an average, and can be far smaller.", "The remaining notes are on the crystal's structure and ground state.", "In a crystal of molecules, the gap in r²SCAN+rVV10 was typically 35 to 45% narrower than by G₀W₀ in our tests."], "values": {"sites": {"C1": {"Vzz_1e21_V_per_m2": 2.79, "asymmetry": 0.17}, "C2": {"Vzz_1e21_V_per_m2": 0.59, "asymmetry": 0.27}, "C3": {"Vzz_1e21_V_per_m2": 0.46, "asymmetry": 0.61}, "C4": {"Vzz_1e21_V_per_m2": 0.37, "asymmetry": 0.52}, "C5": {"Vzz_1e21_V_per_m2": -0.52, "asymmetry": 0.66}, "C6": {"Vzz_1e21_V_per_m2": 2.69, "asymmetry": 0.29}, "C7": {"Vzz_1e21_V_per_m2": 2.72, "asymmetry": 0.21}, "C8": {"Vzz_1e21_V_per_m2": 2.99, "asymmetry": 0.22}, "C9": {"Vzz_1e21_V_per_m2": 2.47, "asymmetry": 0.41}, "C10": {"Vzz_1e21_V_per_m2": 0.47, "asymmetry": 0.36}, "C11": {"Vzz_1e21_V_per_m2": 2.68, "asymmetry": 0.18}, "C12": {"Vzz_1e21_V_per_m2": 2.76, "asymmetry": 0.21}, "C13": {"Vzz_1e21_V_per_m2": 2.73, "asymmetry": 0.13}, "C14": {"Vzz_1e21_V_per_m2": 2.7, "asymmetry": 0.23}, "H1": {"Vzz_1e21_V_per_m2": 2.8, "asymmetry": 0.03, "Vzz_axis": "towards a neighbouring C", "isotope": "2H", "quadrupole_coupling_size_MHz": 0.194, "highest_NQR_line_MHz": 0.147}, "H2": {"Vzz_1e21_V_per_m2": 2.71, "asymmetry": 0.03, "Vzz_axis": "towards a neighbouring C", "isotope": "2H", "quadrupole_coupling_size_MHz": 0.188, "highest_NQR_line_MHz": 0.142}, "H3": {"Vzz_1e21_V_per_m2": 2.86, "asymmetry": 0.07, "Vzz_axis": "towards a neighbouring C", "isotope": "2H", "quadrupole_coupling_size_MHz": 0.197, "highest_NQR_line_MHz": 0.151}, "H4": {"Vzz_1e21_V_per_m2": 2.79, "asymmetry": 0.03, "Vzz_axis": "towards a neighbouring C", "isotope": "2H", "quadrupole_coupling_size_MHz": 0.193, "highest_NQR_line_MHz": 0.146}, "H5": {"Vzz_1e21_V_per_m2": 2.78, "asymmetry": 0.01, "Vzz_axis": "towards a neighbouring C", "isotope": "2H", "quadrupole_coupling_size_MHz": 0.192, "highest_NQR_line_MHz": 0.145}, "H6": {"Vzz_1e21_V_per_m2": 2.81, "asymmetry": 0.02, "Vzz_axis": "towards a neighbouring C", "isotope": "2H", "quadrupole_coupling_size_MHz": 0.194, "highest_NQR_line_MHz": 0.147}, "H7": {"Vzz_1e21_V_per_m2": 2.74, "asymmetry": 0.03, "Vzz_axis": "towards a neighbouring C", "isotope": "2H", "quadrupole_coupling_size_MHz": 0.19, "highest_NQR_line_MHz": 0.144}, "H8": {"Vzz_1e21_V_per_m2": 2.78, "asymmetry": 0.03, "Vzz_axis": "towards a neighbouring C", "isotope": "2H", "quadrupole_coupling_size_MHz": 0.192, "highest_NQR_line_MHz": 0.145}, "H9": {"Vzz_1e21_V_per_m2": 2.84, "asymmetry": 0.02, "Vzz_axis": "towards a neighbouring C", "isotope": "2H", "quadrupole_coupling_size_MHz": 0.196, "highest_NQR_line_MHz": 0.148}, "H10": {"Vzz_1e21_V_per_m2": 2.89, "asymmetry": 0.07, "Vzz_axis": "towards a neighbouring C", "isotope": "2H", "quadrupole_coupling_size_MHz": 0.2, "highest_NQR_line_MHz": 0.153}, "H11": {"Vzz_1e21_V_per_m2": 2.9, "asymmetry": 0.07, "Vzz_axis": "towards a neighbouring C", "isotope": "2H", "quadrupole_coupling_size_MHz": 0.2, "highest_NQR_line_MHz": 0.154}, "H12": {"Vzz_1e21_V_per_m2": 2.88, "asymmetry": 0.07, "Vzz_axis": "towards a neighbouring C", "isotope": "2H", "quadrupole_coupling_size_MHz": 0.199, "highest_NQR_line_MHz": 0.152}, "H13": {"Vzz_1e21_V_per_m2": 2.81, "asymmetry": 0.02, "Vzz_axis": "towards a neighbouring C", "isotope": "2H", "quadrupole_coupling_size_MHz": 0.194, "highest_NQR_line_MHz": 0.147}, "H14": {"Vzz_1e21_V_per_m2": 2.78, "asymmetry": 0.02, "Vzz_axis": "towards a neighbouring C", "isotope": "2H", "quadrupole_coupling_size_MHz": 0.192, "highest_NQR_line_MHz": 0.145}, "H15": {"Vzz_1e21_V_per_m2": 2.9, "asymmetry": 0.07, "Vzz_axis": "towards a neighbouring C", "isotope": "2H", "quadrupole_coupling_size_MHz": 0.201, "highest_NQR_line_MHz": 0.154}, "H16": {"Vzz_1e21_V_per_m2": 2.87, "asymmetry": 0.07, "Vzz_axis": "towards a neighbouring C", "isotope": "2H", "quadrupole_coupling_size_MHz": 0.199, "highest_NQR_line_MHz": 0.152}, "H17": {"Vzz_1e21_V_per_m2": 2.79, "asymmetry": 0.02, "Vzz_axis": "towards a neighbouring C", "isotope": "2H", "quadrupole_coupling_size_MHz": 0.193, "highest_NQR_line_MHz": 0.146}}}, "structure": {"cell": {"a": 6.446, "b": 6.837, "c": 12.299, "alpha": 93.72, "beta": 93.23, "gamma": 104.75}, "sites": [["C", "2i", 0.0185, 0.3087, 0.4652], ["C", "2i", 0.0911, 0.1642, 0.7964], ["C", "2i", 0.1014, 0.5657, 0.2019], ["C", "2i", 0.1205, 0.7855, 0.1775], ["C", "2i", 0.1518, 0.8084, 0.0549], ["C", "2i", 0.1745, 0.6404, 0.5607], ["C", "2i", 0.1893, 0.4463, 0.5245], ["C", "2i", 0.3051, 0.9326, 0.2472], ["C", "2i", 0.3536, 0.7851, 0.6257], ["C", "2i", 0.3472, 0.7486, 0.0136], ["C", "2i", 0.3482, 0.1411, 0.2358], ["C", "2i", 0.3975, 0.9928, 0.6135], ["C", "2i", 0.4353, 0.8694, 0.3246], ["C", "2i", 0.4855, 0.7205, 0.7023], ["H", "2i", 0.0325, 0.5348, 0.8492], ["H", "2i", 0.0049, 0.7163, 0.0088], ["H", "2i", 0.0378, 0.1625, 0.4344], ["H", "2i", 0.0929, 0.0102, 0.8147], ["H", "2i", 0.0701, 0.5427, 0.287], ["H", "2i", 0.117, 0.1779, 0.71], ["H", "2i", 0.162, 0.9658, 0.0383], ["H", "2i", 0.2267, 0.2701, 0.8441], ["H", "2i", 0.2474, 0.5195, 0.1856], ["H", "2i", 0.2508, 0.1967, 0.1765], ["H", "2i", 0.3021, 0.0467, 0.5526], ["H", "2i", 0.3389, 0.4044, 0.5408], ["H", "2i", 0.3335, 0.5865, 0.0171], ["H", "2i", 0.3671, 0.7829, 0.9287], ["H", "2i", 0.4051, 0.7101, 0.3385], ["H", "2i", 0.453, 0.5604, 0.7156], ["H", "2i", 0.4944, 0.8319, 0.0619]], "relaxed_in": "r²SCAN+rVV10", "starting_structure": "a measured one from the Crystallography Open Database"}, "ground_state": {"method": "r²SCAN+rVV10", "program": "dft", "energy_above_hull_meV_per_atom": 93, "magnetic_order": "none"}, "notes_on_the_results": {"notes": ["The remaining notes are on the crystal's structure and ground state.", "Its volume ends 6% smaller than in the measured structure from which it began. The calculation leaves out thermal and zero-point expansion."]}, "run_times": {"this_property": ["r²SCAN+rVV10 single point with electric field gradients (62 atoms, 90 k-points): 22 s on 16 vCPUs (AMD EPYC)."]}}